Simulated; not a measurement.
{"formula": "Cs3PmHo2S6", "space_group": "C2/m", "property": "electric field gradients and quadrupole couplings", "method": {"name": "r²SCAN+rVV10", "program": "our DFT code", "known_error": "In our tests on 74 crystals, 83 quadrupole couplings of various elements lay typically 10% from the measured ones, and within 25% four times in five, though small ones can be far off."}, "notes": ["The gradients are for atoms at rest. Vzz is the tensor's principal value of largest size. A coupling is the size of eQVzz/h, for the isotope's tabulated quadrupole moment Q (Stone, IAEA, INDC(NDS)-0833, 2021). A site's number counts its element's sites in the structure's order.", "Any hyperfine field from the 4f moments of Pm and Ho is left out.", "The remaining notes are on the crystal's structure and ground state.", "Pm and Ho are calculated as trivalent, with their 4f electrons held in the core, so those moments and levels are left out. Their PAW files are pslibrary's, regenerated with an added f projector that was set by agreement with VASP.", "The gap in r²SCAN+rVV10 is usually too narrow, but the 4f levels that are left out, above all Pr's and Tb's, can really lie inside a wide gap, and make the real one narrower still."], "caution": "Some of these results are doubtful; see the notes after them.", "values": {"sites": {"Cs1": {"Vzz_1e21_V_per_m2": -17.7, "asymmetry": 0.02, "isotope": "133Cs", "quadrupole_coupling_size_MHz": 1.46, "highest_NQR_line_MHz": 0.314}, "Cs2": {"Vzz_1e21_V_per_m2": -17.6, "asymmetry": 0.01, "isotope": "133Cs", "quadrupole_coupling_size_MHz": 1.46, "highest_NQR_line_MHz": 0.312}, "Pm": {"Vzz_1e21_V_per_m2": null}, "Ho": {"Vzz_1e21_V_per_m2": null}, "S1": {"Vzz_1e21_V_per_m2": -0.41, "asymmetry": 0.85, "Vzz_axis": "at 82° to its shortest bond (to Ho)", "isotope": "33S", "quadrupole_coupling_size_MHz": 0.687, "highest_NQR_line_MHz": 0.383}, "S2": {"Vzz_1e21_V_per_m2": -0.39, "asymmetry": 0.75, "Vzz_axis": "at 83° to its shortest bond (to Ho)", "isotope": "33S", "quadrupole_coupling_size_MHz": 0.654, "highest_NQR_line_MHz": 0.356}}}, "structure": {"cell": {"a": 7.067, "b": 12.241, "c": 8.365, "beta": 106.36}, "sites": [["Cs", "2a", 0, 0, 0], ["Cs", "4g", 0, 0.3349, 0], ["Pm", "2d", 0, 0.5, 0.5], ["Ho", "4h", 0, 0.1668, 0.5], ["S", "4i", 0.2194, 0, 0.6833], ["S", "8j", 0.2323, 0.3291, 0.684]], "relaxed_in": "r²SCAN+rVV10", "starting_structure": "a calculated one from the Alexandria database"}, "ground_state": {"method": "r²SCAN+rVV10", "program": "our DFT code", "energy_above_hull_meV_per_atom": 5, "magnetic_order_without_4f_moments": "none"}, "notes_on_the_results": {"notes": ["In 10²¹ V/m², Vzz comes out as +6.07 (asymmetry 0.05) at Pm and +4.27 (asymmetry 0.03) at Ho. That isn't given as a value, since the 4f electrons are frozen as a round shell, which leaves out their own gradient.", "By Löwdin's projections, S1's p orbital along the axis of Vzz holds 1.59 electrons, and the two across it 1.60 each on average; S2's p orbital along the axis of Vzz holds 1.59 electrons, and the two across it 1.60 each on average. These counts move charge from anions to cations, so they compare only between sites with like neighbours, and to about 0.03 electron. In our tests an imbalance of under 0.2 electron followed the gradient poorly.", "Where the asymmetry is near 1, Vzz's sign and axis say little."]}, "run_times": {"this_property": ["Our DFT code, r²SCAN+rVV10 single point with electric field gradients (12 atoms, 108 k-points): 7 s on 16 vCPUs (Intel Xeon).", "Our DFT code, r²SCAN+rVV10 single point (12 atoms, 108 k-points): 16 s on 16 vCPUs (Intel Xeon).", "Together these used 6.1 vCPU-minutes."]}}